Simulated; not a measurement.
{"formula": "Cu2FeSnS4", "space_group": "P-42m", "property": "plasma frequency and Fermi velocity", "method": {"name": "r²SCAN", "program": "The DFT code and BoltzTraP2 26.3.1", "known_error": "In our tests on 28 metals, its plasma frequencies missed the measured ones by 13% in the median and were mostly too high, most of all in the magnets Fe and FeSn, at 1.7 and 2.6 times the measured."}, "notes": ["These are the figures of the magnetic order that is given, and can change much with that order.", "The remaining notes are on the crystal's structure and ground state.", "r²SCAN can give a metal moments that are too large, or that the real one lacks, and can choose the wrong order."], "caution": "Some of these results are doubtful; see the notes after them.", "structure": {"cell": {"a": 5.442, "c": 5.313}, "sites": [["Cu", "2e", 0.5, 0, 0], ["Fe", "1b", 0.5, 0.5, 0.5], ["Sn", "1c", 0, 0, 0.5], ["S", "4n", 0.2613, 0.2613, 0.2358]], "relaxed_in": "r²SCAN", "starting_structure": "a calculated one from the Materials Project"}, "values": {"plasma_frequency_eV": null, "rms_fermi_velocity_1e5_m_per_s": null, "resistivity_times_mean_free_path_1e-16_ohm_m2": null}, "ground_state": {"method": "r²SCAN", "program": "dft", "energy_above_hull_meV_per_atom": 19, "magnetic_order": "antiferromagnetic"}, "notes_on_the_results": {"notes": ["BoltzTraP2 interpolated the bands from 180 irreducible k-points. The sums over the Fermi surface are at 300 K, without spin–orbit coupling. The plasma frequency is Drude's, unscreened. All electrons are taken to have one mean free path λ, which isn't calculated. Correlations that make electrons heavier are left out. The figures below failed a check, so they are only a guide, and aren't given as values.", "The plasma frequency is 0.21 eV in the ab plane and 0.17 along c, with a root mean square of 0.20. The root-mean-square velocity is 1.80 × 10⁵ m/s.", "The resistivity times λ is 2200 × 10⁻¹⁶ Ω m² in the ab plane and 3400 along c, with a harmonic mean of 2500. A product of over 999 isn't given as a value, since it is only rough, and the k-mesh's noise can make it far too low.", "With under 0.02 states per eV and atom at the Fermi level the sums are unsure, since the k-meshes may miss or misjudge such small pockets of carriers. The valence and conduction bands overlap by next to nothing, if at all, so the number of carriers depends strongly on the temperature.", "A plasma frequency under 0.2 eV may be mostly the k-mesh's noise.", "The remaining notes are on the crystal's structure and ground state.", "The ground state's bands, in r²SCAN, touch or overlap only slightly, and that functional can close a real gap."]}, "run_times": {"this_property": ["r²SCAN single point with band energies, 5 runs (16 atoms, 175 k-points, spin-polarised): from 23 s (bands at 36 k-points) to 81 s (bands at 320 k-points) on 16 vCPUs (AMD EPYC), summing to 4.6 min.", "BoltzTraP2, band interpolation and Boltzmann transport, 3 runs (16 atoms, 6 bands): from 2 s (36 irreducible k-points) to 2 s (180 irreducible k-points) on 4 vCPUs (AMD EPYC), summing to 6 s.", "Together these used 74 vCPU-minutes."]}}